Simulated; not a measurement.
{"formula": "Rb5GeP3", "space_group": "Pnma", "property": "orbital make-up of the electronic states", "method": {"name": "r²SCAN+rVV10, with Löwdin's projections of the states", "program": "our DFT code", "known_error": "In our tests on 61 crystals, our DFT code and VASP agreed within 0.05 eV on a centre and 1 point on a share nine times in ten, but another choice of orbitals often changes a share by 10 to 60% of itself, and typically moves a centre by 0.1 eV, or by 0.3 for an early metal's d and 0.7 for a metal's p."}, "notes": ["Our DFT code projects the states on free atoms' orbitals, made orthogonal by Löwdin's method, and our own script averages over energy, so counts and shares are approximate.", "A shell's centre is the mean energy of the middle 80% of its filled states, over all its element's atoms, and its marks are the means around their 10% and 90% points. Its count includes its share of the bonds, so a formally empty shell has one too.", "Energies are from the valence-band top, and states are counted down to −17 eV. A shell may have gaps between its marks, so its centre is a mean and needn't be a level. Weight in a distant band can pull a mark far out, and the centre too.", "The shares of the highest filled and the lowest empty state are means over any states that are degenerate with them. Those within 0.3 eV can differ, since a flatter band nearby can outweigh that state.", "The rest of the states lies in shells that aren't named, such as most elements' outer s, or in no orbital, as between the atoms. Most metals' empty p shells aren't projected on, so their neighbours' counts and shares take in part of that weight.", "These states are calculated without spin–orbit coupling, which would split Rb 4p."], "caution": "The crystal's structure or ground state is in some doubt; see the notes after the results.", "values": {"filled_shells": {"Rb 4p": {"electrons_per_atom": 6.0, "centre_eV": -12.15, "lower_mark_eV": -12.7, "upper_mark_eV": -11.7}, "Ge 4s": {"electrons_per_atom": 1.3, "centre_eV": -9.24, "lower_mark_eV": -12.1, "upper_mark_eV": -5.7}, "Ge 4p": {"electrons_per_atom": 2.6, "centre_eV": null, "lower_mark_eV": null, "upper_mark_eV": -2.3}, "P 3p": {"electrons_per_atom": 4.4, "centre_eV": -1.29, "lower_mark_eV": -3.7, "upper_mark_eV": -0.3}}, "shares_within_0.3_eV_of_the_valence_band_top_percent": {"P 3p": 92, "the rest": 8}, "shares_within_0.3_eV_of_the_conduction_band_bottom_percent": {"Ge 4p": 41, "P 3p": 28, "the rest": 30}, "shares_of_the_highest_filled_state_percent": {"P 3p": 94, "the rest": 6}, "shares_of_the_lowest_empty_state_percent": {"Ge 4p": 44, "P 3p": 22, "the rest": 34}}, "structure": {"cell": {"a": 13.855, "b": 5.535, "c": 15.161}, "sites": [["Rb", "4c", 0.0539, 0.25, 0.1529], ["Rb", "4c", 0.0662, 0.25, 0.4458], ["Rb", "4c", 0.1164, 0.25, 0.6826], ["Rb", "4c", 0.2809, 0.25, 0.2869], ["Rb", "4c", 0.3554, 0.25, 0.5455], ["Ge", "4c", 0.2613, 0.25, 0.926], ["P", "4c", 0.1, 0.25, 0.9057], ["P", "4c", 0.3135, 0.25, 0.067], ["P", "4c", 0.3663, 0.25, 0.8105]], "relaxed_in": "r²SCAN+rVV10", "starting_structure": "a calculated one from the Materials Project"}, "ground_state": {"method": "r²SCAN+rVV10", "program": "our DFT code", "energy_above_hull_meV_per_atom": 0, "magnetic_order": "none"}, "notes_on_the_results": {"notes": ["Part of Ge 4p lies far down, among the s bands, which pull its lower mark down to −9.3 eV, and can pull its centre too, which comes out at −4.31 eV, so neither is given as a value.", "The highest energy at which Rb 4p holds most of the states is −11.69 eV, and the next band begins 0.40 eV above that.", "The remaining notes are on the crystal's structure and ground state.", "The crystal's relaxation moved far from the starting structure.", "At its size, the gap in r²SCAN+rVV10 is typically 20 to 40% too narrow, by our tests, and can be under half the real one."]}, "run_times": {"this_property": ["Our DFT code, r²SCAN+rVV10 single point with density of states (36 atoms, 45 k-points, 160-point k-mesh for the density of states): 2.7 min on 16 vCPUs (AMD EPYC)."]}}